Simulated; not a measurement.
{"formula": "C9H13N3O4", "space_group": "P-1", "property": "relaxed structure and formation energy", "method": {"name": "r²SCAN+rVV10", "program": "dft", "known_error": "On molecular and organic crystals with hydrogen in our tests, none with a Hubbard U, it put 14 formation energies 0.1 eV per atom below their measured enthalpies, and made volumes 5% too small, on average. Its competing phases and elements may have used any of our builds. Put on one zero, their energies agreed within 0.13 meV per atom in nine of ten, but about one magnetic run in fifty ended in another state."}, "notes": ["The hull is built from a list of measured and predicted phases of these elements, in the same method. Most of those were relaxed by a learned potential and then loosely by DFT, which in a few left the potential's cell as it was.", "The formation energy leaves out zero-point energy, which matters with so much hydrogen, and in our tests those of compounds rich in N–H bonds lay 0.06 to 0.19 eV per atom below their measured enthalpies.", "The cohesive energy is relative to free atoms, and not to free molecules.", "An organic compound can lie far above the hull and still keep, since its bonds change only over high barriers.", "The groups are judged by their atoms' distances, and leave out bonds to metals.", "A label such as C1 counts that element's sites, in the structure's order.", "The formation energy is relative to graphite, H₂ molecules, O₂ molecules and N₂ molecules.", "Our list of phases has no other structure of this formula, so none was compared.", "In a crystal of molecules, the gap in r²SCAN+rVV10 was typically 35 to 45% narrower than by G₀W₀ in our tests."], "caution": "Some of these results are doubtful; see the notes after them.", "values": {"formation_energy_eV_per_atom": -0.424, "energy_above_hull_meV_per_atom": 128, "cohesive_energy_eV_per_atom": 4.75, "band_gap_eV": 3.18, "gap_is_direct": false, "least_direct_gap_eV": 3.37, "density_g_per_cm3": 1.51, "volume_Å3_per_atom": 8.61, "magnetic_order": "none", "covalent_groups_of_non_metals_per_formula_unit": {"C6H10N3": 1, "C3H3O4": 1}, "dimensions_of_bonding": 0, "is_polar": false, "nearest_neighbours_Å": {"H–N": 1.03, "H–O": 1.03, "C–H": 1.08, "C–O": 1.22, "C–N": 1.32}, "neighbours": {"C1 and C7": "1 N at 1.33 to 1.35 Å and 2 C at 1.38 to 1.49 Å", "C2": "1 H at 1.08 Å and 2 C at 1.38 and 1.40 Å (C–C–C 118°)", "C3": "2 H at 1.09 and 1.10 Å (105° apart) and 2 C at 1.51 and 1.52 Å (C–C–C 118°)", "C4 and C6": "3 H at 1.09 Å and 1 C at 1.48 to 1.49 Å", "C5 and C8": "2 O at 1.22 to 1.33 Å (121 to 124° apart) and 1 C at 1.51 to 1.52 Å", "C9": "3 N (1 at 1.32, 1 at 1.34 and 1 at 1.36 Å)", "H1, H2, H3, H4, H5, H6, H7, H9 and H11": "1 C at 1.08 to 1.10 Å", "H8": "1 O at 1.03 Å, facing 1 O at 1.48 Å (O–H···O 158°)", "H10 and H13": "1 N at 1.03 to 1.07 Å, facing 1 O at 1.60 to 1.74 Å (N–H···O 174 to 175°)", "H12": "1 N at 1.03 Å, facing 1 N at 1.90 Å (N–H···N 177°)", "O1, O2 and O4": "1 C at 1.22 to 1.27 Å", "O3": "1 H at 1.03 Å and 1 C at 1.33 Å", "N1": "2 C at 1.33 and 1.34 Å (118° apart)", "N2": "1 H at 1.07 Å and 2 C at 1.35 and 1.36 Å (C–N–C 121°)", "N3": "2 H at 1.03 Å (120° apart) and 1 C at 1.32 Å"}, "lowest_mixture_of_other_formulas": [{"formula": "(NH4)2CO3·H2O", "space_group": "Pnma", "share_of_atoms": 0.293, "formation_energy_eV_per_atom": -0.855, "structure_is_from": "OQMD"}, {"formula": "C", "share_of_atoms": 0.276}, {"formula": "NH3·H2O", "space_group": "Pbca", "share_of_atoms": 0.241, "formation_energy_eV_per_atom": -0.675}, {"formula": "NH4CH2O2N", "space_group": "Ibam", "share_of_atoms": 0.19, "formation_energy_eV_per_atom": -0.731, "structure_is_from": "the Materials Project"}], "energy_above_that_mixture_meV_per_atom": 128}, "structure": {"cell": {"a": 3.818, "b": 9.772, "c": 13.571, "alpha": 85.68, "beta": 84.97, "gamma": 82.84}, "sites": [["C", "2i", 0.0381, 0.2117, 0.3643], ["C", "2i", 0.0387, 0.7837, 0.7347], ["C", "2i", 0.0701, 0.6163, 0.1032], ["C", "2i", 0.0567, 0.103, 0.1026], ["C", "2i", 0.1197, 0.2801, 0.8264], ["C", "2i", 0.1001, 0.6728, 0.5717], ["C", "2i", 0.1102, 0.1096, 0.2088], ["C", "2i", 0.2852, 0.4897, 0.1471], ["C", "2i", 0.3797, 0.0025, 0.3497], ["H", "2i", 0.1221, 0.3748, 0.4508], ["H", "2i", -0.0265, 0.0033, 0.0897], ["H", "2i", 0.1116, 0.4133, 0.947], ["H", "2i", 0.1403, 0.8128, 0.9198], ["H", "2i", 0.2083, 0.6987, 0.7674], ["H", "2i", 0.2603, 0.6711, 0.055], ["H", "2i", 0.2407, 0.7127, 0.504], ["H", "2i", 0.219, 0.5836, 0.265], ["H", "2i", 0.3026, 0.1142, 0.0566], ["H", "2i", 0.284, 0.1773, 0.6571], ["H", "2i", 0.2725, 0.5943, 0.6113], ["H", "2i", 0.3525, 0.1018, 0.54], ["H", "2i", 0.4447, 0.922, 0.2097], ["O", "2i", 0.0364, 0.2891, 0.7371], ["O", "2i", 0.3446, 0.1889, 0.8611], ["O", "2i", 0.3593, 0.4937, 0.2405], ["O", "2i", 0.3966, 0.391, 0.0991], ["N", "2i", 0.2413, 0.1059, 0.406], ["N", "2i", 0.3167, 0.004, 0.2525], ["N", "2i", 0.4165, 0.1042, 0.6118]], "relaxed_in": "r²SCAN+rVV10", "before_relaxation": {"source": "a measured one from the Crystallography Open Database", "space_group": "P-1", "cell": {"a": 4.111, "b": 9.849, "c": 13.752, "alpha": 85.91, "beta": 85, "gamma": 80.13}, "sites": [["C", "2i", 0.0335, 0.2058, 0.3631], ["C", "2i", 0.036, 0.7922, 0.7342], ["C", "2i", 0.0796, 0.6131, 0.1066], ["C", "2i", 0.0855, 0.0965, 0.1038], ["C", "2i", 0.1037, 0.2817, 0.8244], ["C", "2i", 0.1257, 0.6807, 0.5728], ["C", "2i", 0.1269, 0.1041, 0.2095], ["C", "2i", 0.2981, 0.4882, 0.1486], ["C", "2i", 0.3976, 0.0031, 0.3478], ["H", "2i", 0.038, 0.3718, 0.4422], ["H", "2i", 0.0557, 0.0049, 0.0914], ["H", "2i", 0.0836, 0.4191, 0.9289], ["H", "2i", 0.105, 0.8387, 0.9142], ["H", "2i", 0.1899, 0.7219, 0.7606], ["H", "2i", 0.2156, 0.6606, 0.0591], ["H", "2i", 0.2209, 0.7198, 0.5133], ["H", "2i", 0.262, 0.5611, 0.2638], ["H", "2i", 0.279, 0.1185, 0.066], ["H", "2i", 0.2951, 0.1644, 0.65], ["H", "2i", 0.2963, 0.6214, 0.6062], ["H", "2i", 0.3539, 0.1005, 0.5538], ["H", "2i", 0.4431, 0.9369, 0.2181], ["O", "2i", 0.0229, 0.2895, 0.7369], ["O", "2i", 0.3212, 0.1911, 0.8581], ["O", "2i", 0.3693, 0.4917, 0.24], ["O", "2i", 0.4093, 0.3905, 0.1018], ["N", "2i", 0.2456, 0.105, 0.4042], ["N", "2i", 0.3404, 0.0031, 0.2523], ["N", "2i", 0.3929, 0.099, 0.6143]]}}, "measured": ["Measured at an unlisted temperature: a = 4.111 Å, b = 9.849 Å, c = 13.752 Å, α = 85.91°, β = 85.00° and γ = 80.13° (Ebenezer and Muthiah, Crystal Growth & Design, 2012; COD 4506405). The relaxed volume is 8.5% smaller. In the measured cell, the relaxed fractional coordinates put every atom but H within 0.15 Å of its measured place, and every H within 0.39 Å. A measured place of H is often rough, above all where it was found with X-rays, which hardly see H and put it too near the atom that it is bonded to."], "notes_on_the_results": {"notes": ["DFT reaches this structure both by itself and after a learned potential has taken the relaxation's first steps. No distortion of lower symmetry was looked for, except any that an order of spins or orbitals brings, so the crystal may be unstable against one.", "Its volume ends 8% smaller and its cell's a ends 7% shorter than in the measured structure from which it began. The calculation leaves out thermal and zero-point expansion.", "The strongest bonds, judged by their lengths, form separate C₆H₁₀N₃ and C₃H₃O₄ groups, and the shortest contact between those is H–O at 1.60 Å. Between atoms other than H it is O–N at 2.66 Å.", "No moments survive from a start with parallel spins.", "The band gap is indirect, from the zone-boundary point k = (0.5, 0.5, 0) to Γ. The least direct gap lies at Γ. Here k is in the reciprocal axes of the conventional cell."]}, "run_times": {"relaxation_and_ground_state": ["The learned potential PET-MAD, first guess at the structure, which DFT may not use (58 atoms): 25 s on 4 vCPUs (Intel Xeon).", "r²SCAN+rVV10 single point, 2 runs (58 atoms, 20 k-points, spin-polarised): 16 to 32 s each on 16 vCPUs (Intel Xeon).", "r²SCAN+rVV10 relaxation, 5 runs (58 atoms): from 10 s (20 k-points, 2 steps) to 62 s (20 k-points, 17 steps) on 16 vCPUs (Intel Xeon), summing to 2.4 min.", "r²SCAN+rVV10 single point with band energies, 2 runs (58 atoms, 20 k-points): 22 s (bands at 29 k-points) and 40 s (bands at 113 k-points) on 16 vCPUs (Intel Xeon).", "Together these used 69 vCPU-minutes."]}}